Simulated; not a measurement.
{"formula": "Mo3Cr2MnB4", "space_group": "Amm2", "property": "Bader charges", "method": {"name": "r²SCAN, with Bader's analysis of the density", "program": "our DFT code", "known_error": "In our tests on over 100 crystals, our DFT code's and VASP's mean charges of an element differed by 0.01 e in the median, and by about 0.3 e at most, in perchlorates, where our DFT code's match a calculation with all the electrons."}, "notes": ["A Bader charge is not an oxidation state: in a salt it's usually smaller, and in an alloy it also counts how the atoms share the space.", "Our own script averages the atoms' charges, and gives any maximum of the density on a bond between two like atoms of a non-metal or metalloid to those atoms.", "Electrons between the atoms, as in an electride, count as an atom's unless the density has a maximum there.", "The remaining notes are on the crystal's structure and ground state.", "r²SCAN puts the magnetic metals Cr, Fe and Co too low in energy beside many of their compounds, so one that has been made can seem unstable, most of all where that element is among its competing phases.", "r²SCAN can give a metal moments that are too large, or that the real one lacks, and can choose the wrong order."], "values": {"mean_charges_e": {"Mo": 0.68, "Cr": 0.57, "Mn": 0.72, "B": -0.98}, "mean_basin_volumes_Å3": {"Mo": 12.6, "Cr": 9.8, "Mn": 9.4, "B": 8.9}}, "structure": {"cell": {"a": 3.097, "b": 8.17, "c": 8.089}, "sites": [["Mo", "2a", 0, 0, 0], ["Mo", "4d", 0, 0.1778, 0.3254], ["Cr", "4e", 0.5, 0.2487, 0.5749], ["Mn", "2a", 0, 0, 0.6487], ["B", "2b", 0.5, 0, 0.2115], ["B", "2b", 0.5, 0, 0.4461], ["B", "4e", 0.5, 0.1124, 0.8188]], "relaxed_in": "r²SCAN", "starting_structure": "a calculated one, made by putting other elements into a structure from the Materials Project or the Crystallography Open Database and relaxing it with the learned potential PET-OMat"}, "ground_state": {"method": "r²SCAN", "program": "our DFT code", "energy_above_hull_meV_per_atom": 59, "magnetic_order": "antiferromagnetic"}, "run_times": {"this_property": ["Our DFT code, r²SCAN single point with Bader charges (20 atoms, 396 k-points, spin-polarised): 86 s on 16 vCPUs (AMD EPYC)."]}}